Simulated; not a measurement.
{"formula": "Hg2CdSe2S", "space_group": "Cmc2_1", "property": "Seebeck coefficient against doping and temperature", "of": {"carriers": "electrons"}, "method": {"name": "Boltzmann equation at a constant relaxation time, on r²SCAN's bands with spin–orbit coupling and without rVV10", "program": "The DFT code and BoltzTraP2 26.3.1", "known_error": "In our tests on six undoped semimetals at 300 K, it had the wrong sign in four, and missed the measured coefficients by 9 to 177 μV/K. In later tests with the DFT code on ScAs and WSi₂, whose bands overlap by over 1 eV, it had the right signs, and missed their small coefficients by up to 7 μV/K. In our tests on 18 doped crystals with gaps under 1 eV in r²SCAN, it missed 76 measured coefficients by 24 μV/K in the median, and nine in ten by under 100."}, "notes": ["BoltzTraP2 interpolated the bands from 86 k-points that symmetry leaves distinct, and misses further points near the edges by about 3 meV.", "The undoped values hang on the gap, and the coefficient above all on the assumption that electrons and holes have the same relaxation time.", "Each mass is that of one parabolic band with as many electrons and the same conductivity or Seebeck coefficient. Those are of the electrons alone, and count the undoped crystal's own among them.", "The values without an axis are for grains of all orientations side by side.", "While one sign of carrier conducts, the coefficient depends on how the relaxation time changes with energy, and not on its length. The second set of values has scattering in proportion to the density of states, which in doped crystals missed measurements by more, nearly always falling short, and sometimes had the wrong sign.", "Doping only moves the Fermi level in the static crystal's bands, which is crude at 10²¹ per cm³. Phonon drag and polarons are left out, and whether the crystal can be so doped or so heated isn't calculated."], "caution": "Some of these results are doubtful; see the notes after them.", "values": {"net_doping_per_cm3": [1e+18, 1e+19, 1e+20, 1e+21], "seebeck_coefficient_microvolt_per_K": {"300 K": [-90, -41, null, null], "600 K": [-110, -80, null, null], "900 K": [-98, -104, null, null]}, "seebeck_coefficient_with_scattering_by_density_of_states_microvolt_per_K": {"300 K": [-20, -3, null, null], "600 K": [-38, -7, null, null], "900 K": [-36, -18, null, null]}, "seebeck_coefficient_by_axis_microvolt_per_K": {"a": {"300 K": [-87, -40, null, null], "600 K": [-107, -78, null, null], "900 K": [-96, -101, null, null]}, "b": {"300 K": [-89, -40, null, null], "600 K": [-108, -79, null, null], "900 K": [-95, -102, null, null]}, "c": {"300 K": [-95, -43, null, null], "600 K": [-117, -84, null, null], "900 K": [-104, -108, null, null]}}, "conductivity_over_relaxation_time_1e18_per_ohm_m_s": {"300 K": [0.6, 3.0, null, null], "600 K": [0.97, 2.9, null, null], "900 K": [1.9, 3.0, null, null]}, "conductivity_over_relaxation_time_by_axis_1e18_per_ohm_m_s": {"a": {"300 K": [0.65, 3.1, null, null], "600 K": [1.0, 3.0, null, null], "900 K": [2.0, 3.1, null, null]}, "b": {"300 K": [0.61, 3.0, null, null], "600 K": [0.98, 2.9, null, null], "900 K": [1.9, 3.0, null, null]}, "c": {"300 K": [0.53, 3.0, null, null], "600 K": [0.91, 2.8, null, null], "900 K": [1.9, 3.0, null, null]}}, "undoped_seebeck_coefficient_microvolt_per_K": {"300 K": -136, "600 K": -106, "900 K": -95}, "undoped_seebeck_coefficient_with_scattering_by_density_of_states_microvolt_per_K": {"300 K": -93, "600 K": -48, "900 K": -39}, "undoped_seebeck_coefficient_by_axis_microvolt_per_K": {"a": {"300 K": -132, "600 K": -102, "900 K": -92}, "b": {"300 K": -136, "600 K": -103, "900 K": -91}, "c": {"300 K": -141, "600 K": -113, "900 K": -100}}, "undoped_conductivity_over_relaxation_time_1e18_per_ohm_m_s": {"300 K": 0.18, "600 K": 0.83, "900 K": 1.8}, "undoped_conductivity_over_relaxation_time_by_axis_1e18_per_ohm_m_s": {"a": {"300 K": 0.2, "600 K": 0.89, "900 K": 1.9}, "b": {"300 K": 0.19, "600 K": 0.84, "900 K": 1.8}, "c": {"300 K": 0.16, "600 K": 0.77, "900 K": 1.8}}, "undoped_carriers_of_each_sign_per_cm3": {"300 K": 2.2e+17, "600 K": 1.8e+18, "900 K": 5.5e+18}, "fermi_level_above_the_conduction_band_bottom_eV": {"300 K": [0.11, 0.31, null, null], "600 K": [0.13, 0.29, null, null], "900 K": [0.19, 0.28, null, null]}, "conductivity_mass_in_electron_masses": {"300 K": [0.048, 0.093, null, null], "600 K": [0.067, 0.098, null, null], "900 K": [0.093, 0.11, null, null]}, "seebeck_mass_in_electron_masses": {"300 K": [0.032, 0.064, null, null], "600 K": [0.045, 0.066, null, null], "900 K": [0.062, 0.072, null, null]}, "highest_power_factor_over_relaxation_time_1e10_W_per_m_K2_s": {"300 K": 0.51, "600 K": 1.9, "900 K": 3.9}, "doping_at_that_power_factor_per_cm3": {"300 K": 1e+19, "600 K": 2e+19, "900 K": 4e+19}, "seebeck_coefficient_at_that_power_factor_microvolt_per_K": {"300 K": -40, "600 K": -69, "900 K": -76}, "with_a_coefficient_of_at_least_100_microvolt_per_K": {"highest_power_factor_over_relaxation_time_1e10_W_per_m_K2_s": {"300 K": 0.49, "600 K": 1.7, "900 K": 3.5}, "doping_at_that_power_factor_per_cm3": {"300 K": 7e+17, "600 K": 4e+18, "900 K": 1e+19}, "seebeck_coefficient_at_that_power_factor_microvolt_per_K": {"300 K": -104, "600 K": -100, "900 K": -100}}, "gap_of_these_bands_eV": 0.08}, "structure": {"cell": {"a": 12.823, "b": 7.397, "c": 6.99}, "sites": [["Hg", "8b", 0.1622, 0.1732, 0], ["Cd", "4a", 0, 0.3433, 0.4815], ["Se", "8b", 0.1637, 0.1685, 0.618], ["S", "4a", 0, 0.3398, 0.1191]], "relaxed_in": "r²SCAN+rVV10", "starting_structure": "a calculated one from the Alexandria database"}, "ground_state": {"method": "r²SCAN+rVV10", "program": "dft", "energy_above_hull_meV_per_atom": 39, "magnetic_order": "none"}, "notes_on_the_results": {"notes": ["The undoped crystal's own electrons and holes change the coefficient by 10 μV/K or more up to 10¹⁸ per cm³ at 600 K and up to 10¹⁹ at 900 K, and the second set's often at heavier doping and lower temperature too. Those values hang on the gap, and on giving electrons and holes the same relaxation time. r²SCAN usually makes a gap too narrow. HSE06 gives these bands a gap of 0.54 eV.", "The bands have a gap of 0.08 eV, against a gap of 0.13 eV without spin–orbit coupling. A narrow gap or an overlap can change much with the method, and these results with it.", "Within 0.3 eV of their bottom, the conduction bands have minima at Γ (one valley).", "A null Seebeck coefficient at one doping is where the Fermi level would lie over 0.5 eV beyond the gap, which wasn't calculated.", "The highest power factor is sought among the dopings of 10¹⁷ to 10²¹ per cm³ that give the coefficient the carriers' own sign, and leave the Fermi level within 0.5 eV of the gap. At 300, 600 and 900 K its coefficient is under 100 μV/K in size, so the carriers' own conduction of heat would leave a poor thermoelectric.", "The remaining notes are on the crystal's structure and ground state.", "In r²SCAN+rVV10, a gap as narrow as this crystal's is often half the real one, or less."]}, "run_times": {"this_property": ["r²SCAN single point, 2 runs (12 atoms): 12 s (36 k-points) and 32 s (120 k-points) on 4 vCPUs (AMD EPYC).", "r²SCAN single point with band energies (12 atoms, 72 k-points, bands at 84 k-points): 37 s on 16 vCPUs (Intel Xeon).", "r²SCAN single point with band energies, 2 runs (12 atoms, 72 k-points, bands at 4 k-points): 15 to 23 s each on 4 vCPUs (AMD EPYC).", "r²SCAN+SOC single point with band energies, 4 runs (12 atoms, 72 k-points): from 21 s (bands at 4 k-points) to 49 s (bands at 62 k-points) on 16 vCPUs (AMD EPYC), summing to 2.3 min.", "BoltzTraP2, band interpolation and Boltzmann transport (12 atoms, 14 bands, 86 irreducible k-points): 7 s on 4 vCPUs (Intel Xeon).", "BoltzTraP2, band interpolation and search for valleys (12 atoms, 14 bands, 86 irreducible k-points): 6 s on 4 vCPUs (Intel Xeon).", "Together these used 54 vCPU-minutes."]}}